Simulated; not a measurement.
{"formula": "Y4Se7", "space_group": "P-42m", "property": "relaxed structure and formation energy", "method": {"name": "r²SCAN", "program": "dft", "known_error": "On compounds other than oxides and halides in our tests, it missed measured formation enthalpies by 0.06 eV per atom and volumes by 1.6% on average. Its competing phases and elements may have used any of our builds. Put on one zero, their energies agreed within 0.13 meV per atom in nine of ten, but about one magnetic run in fifty ended in another state."}, "notes": ["A learned potential took the relaxation's first steps, and DFT finished it. No distortion of lower symmetry was looked for, except any that an order of spins or orbitals brings, so the crystal may be unstable against one.", "The hull is built from a list of measured and predicted phases of these elements, in the same method. Most of those were relaxed by a learned potential and then loosely by DFT, which in a few left the potential's cell as it was.", "In our tests the cohesive energies of 22 transition metals missed by 0.4 eV per atom on average, and a compound carries its elements' errors in proportion.", "The states at the Fermi level are averaged over about 0.1 eV.", "A label such as Se1 counts that element's sites, in the structure's order.", "The formation energy is relative to hcp Y (ferromagnetic in r²SCAN, unlike the real metal; the moments lower that metal by about 40 meV per Y atom) and trigonal Se.", "Our list of phases has no other structure of this formula, so none was compared."], "values": {"formation_energy_eV_per_atom": -1.956, "energy_above_hull_meV_per_atom": 42, "cohesive_energy_eV_per_atom": 5.06, "band_gap_eV": 0.0, "states_at_fermi_level_per_eV_per_atom": 0.12, "unenhanced_sommerfeld_coefficient_mJ_per_K2_per_mol_of_atoms": 0.27, "density_g_per_cm3": 5.68, "volume_Å3_per_atom": 24.12, "magnetic_order": "none", "dimensions_of_bonding": 3, "is_polar": false, "nearest_neighbours_Å": {"Se–Se": 2.84, "Y–Se": 2.94}, "neighbours": {"Y": "8 Se at 2.94 to 3.00 Å", "Se1": "4 Se at 2.84 Å and 4 Y at 2.98 Å", "Se2": "2 Se at 2.84 Å and 4 Y at 3.00 Å", "Se3": "5 Y (2 at 2.94, 2 at 2.95 and 1 at 2.99 Å)"}, "shortest_distances_of_other_pairs_Å": {"Y–Y": 3.93}, "lowest_mixture_of_other_formulas": [{"formula": "Y2Se3", "space_group": "Fddd", "share_of_atoms": 0.909, "formation_energy_eV_per_atom": -2.198, "structure_is_from": "the Materials Project"}, {"formula": "Se", "share_of_atoms": 0.091}], "energy_above_that_mixture_meV_per_atom": 42}, "structure": {"cell": {"a": 5.672, "c": 8.248}, "sites": [["Y", "4n", 0.245, 0.245, 0.2711], ["Se", "1a", 0, 0, 0], ["Se", "2e", 0.5, 0, 0], ["Se", "4n", 0.2536, 0.2536, 0.6333]], "relaxed_in": "r²SCAN", "before_relaxation": {"source": "a calculated one, made by putting other elements into a structure from the Materials Project or the Crystallography Open Database and relaxing it with the learned potential PET-OMat", "space_group": "P-42m", "cell": {"a": 5.699, "c": 8.214}, "sites": [["Y", "4n", 0.245, 0.245, 0.2693], ["Se", "1a", 0, 0, 0], ["Se", "2e", 0.5, 0, 0], ["Se", "4n", 0.2536, 0.2536, 0.6331]]}}, "notes_on_the_results": {"notes": ["Through its 8 Se, Y shares faces with 3 Y, edges with 7 Y, and corners with 6 Y.", "No lower state came from starting with parallel spins."]}, "run_times": {"relaxation_and_ground_state": ["r²SCAN single point, 5 runs (11 atoms): from 12 s (108 k-points, light settings) to 26 s (360 k-points) on 4 vCPUs (AMD EPYC), summing to 97 s.", "r²SCAN relaxation, 2 runs (11 atoms, 4 steps): 12 s (150 k-points) and 16 s (360 k-points) on 16 vCPUs (AMD EPYC).", "r²SCAN single point with band energies (11 atoms, 245 k-points, bands at 90 k-points): 15 s on 16 vCPUs (AMD EPYC).", "Together these used 18 vCPU-minutes."]}}